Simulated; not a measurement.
{"material": "amorphous Sb₄₈Ge₁₂Te₄₀", "nominal_atomic_percent": {"Ge": 12.0, "Sb": 48.0, "Te": 40.0}, "how_its_cells_were_made": "A learned potential (a NEP) cooled 6 melts of about 100 atoms (starting temperature 1200 K) at 0.7 to 6.3 K/ps, under 0.3 GPa, and another, PET-MAD, annealed them. VASP, in r²SCAN+rVV10 without spin, then relaxed each glass's atoms and volume at 0 K. The melts were cooled under a load, which was chosen to bring six trial glasses near their measured densities. So fast a quench leaves more disorder than a real glass has, and the composition may really crystallise or unmix.", "remarks": ["Some of these results are doubtful; see the notes after them."], "cell": "Number 4 of 5. One cell's values scatter about the glass's.", "atoms_in_the_cell": {"Ge": 12, "Sb": 48, "Te": 40}, "structure": {"method": "A learned potential's quench, last relaxed in r²SCAN+rVV10 by our DFT code.", "cubic_cell_side_angstrom": 14.923, "positions_angstrom": {"Ge": [[0.35, 11.32, 7.47], [14.64, 3.86, 13.84], [14.86, 6.31, 14.08], [3.58, 8.09, 3.84], [9.75, 2.73, 6.52], [6.4, 10.83, 14.7], [9.58, 12.03, 1.28], [1.4, 2.05, 13.87], [11.95, 12.16, 9.49], [9.78, 11.42, 10.43], [7.77, 3.59, 1.96], [1.46, 6.65, 1.04]], "Sb": [[5.22, 8.85, 1.81], [14.89, 9.94, 14.16], [2.0, 12.96, 12.32], [12.95, 12.76, 3.38], [13.86, 12.48, 11.32], [11.29, 2.38, 4.3], [2.85, 5.44, 6.98], [13.11, 3.71, 11.64], [13.23, 0.42, 10.93], [0.95, 13.85, 1.77], [14.13, 2.78, 7.94], [4.06, 11.5, 8.87], [9.04, 10.1, 14.37], [13.6, 2.99, 1.21], [9.48, 0.12, 3.69], [10.01, 3.43, 13.2], [6.01, 5.22, 0.74], [9.74, 4.75, 3.35], [2.93, 2.53, 1.09], [0.63, 4.68, 2.78], [7.77, 14.59, 9.76], [0.19, 4.76, 9.82], [3.27, 10.54, 11.49], [1.56, 6.92, 12.02], [5.9, 5.65, 8.4], [10.83, 13.08, 5.37], [8.68, 13.2, 12.16], [2.53, 1.74, 11.48], [0.3, 6.89, 6.46], [0.52, 9.55, 11.33], [8.16, 5.7, 10.2], [9.43, 7.8, 1.13], [5.23, 2.85, 14.21], [6.78, 13.18, 3.42], [9.84, 8.94, 11.52], [4.83, 14.28, 9.38], [3.88, 9.99, 5.8], [13.69, 7.08, 8.89], [13.46, 8.72, 4.46], [7.12, 7.79, 11.95], [1.67, 14.71, 5.91], [11.41, 5.98, 7.36], [8.22, 6.03, 14.03], [5.87, 2.22, 5.81], [11.31, 4.58, 0.64], [11.31, 14.72, 8.84], [12.35, 7.07, 14.42], [6.37, 9.76, 9.1]], "Te": [[4.17, 7.27, 9.95], [13.22, 6.4, 2.8], [12.32, 10.25, 2.25], [1.8, 9.1, 7.93], [10.89, 3.06, 8.85], [8.13, 0.6, 6.5], [1.35, 8.8, 2.58], [6.13, 1.83, 3.0], [11.73, 6.24, 11.78], [12.74, 10.61, 7.5], [8.74, 1.83, 0.25], [4.44, 14.6, 12.29], [4.56, 14.39, 5.87], [12.83, 0.02, 6.47], [7.43, 7.67, 3.11], [0.94, 13.37, 8.98], [14.67, 0.06, 14.39], [11.26, 14.15, 1.49], [9.45, 7.77, 8.78], [1.05, 11.97, 5.03], [4.51, 11.37, 3.08], [13.53, 4.38, 5.71], [3.59, 14.72, 1.31], [8.04, 4.63, 5.89], [3.79, 5.49, 4.3], [3.4, 7.35, 14.22], [8.31, 11.77, 8.26], [6.31, 8.7, 6.44], [5.44, 2.85, 9.13], [3.71, 4.16, 12.27], [2.28, 11.53, 14.79], [6.31, 11.51, 12.1], [0.53, 1.1, 3.66], [8.86, 11.2, 3.68], [7.12, 2.14, 11.24], [7.25, 13.35, 0.6], [10.88, 8.05, 5.43], [2.07, 2.71, 7.15], [10.95, 0.54, 12.59], [12.7, 11.67, 13.84]]}}, "density": {"method": "The volume that VASP's r²SCAN+rVV10 gave after the learned potential's quench.", "known_error": "It was about 4% under the measured density in 32 chalcogenide glasses and films.", "g_per_cm3": 5.91}, "thermal_conductivity": {"method": "Calculated by the harmonic theory of Allen and Feldman, in r²SCAN+rVV10 without spin, by our plane-wave PAW DFT code. That relaxed the cell's atoms again at its volume, to 0.003 eV/Å, and found its force constants by perturbation theory, at 300 eV and Γ. They were interpolated to 4×4×4 wavevectors. The long-ranged forces of the Born charges are left out in this cell, where the filled and empty levels at that k-point, which may be a defect's, lie within 0.5 eV, and the levels there are smeared by 0.05 eV. A mode's diffusivity sums its couplings to the others by the heat flux, and we gave that sum's delta function a Gaussian's standard deviation of 0.29 meV, which is four spacings of the lower half of the modes. The modes have Bose–Einstein statistics, and the structure is frozen at every temperature. Anharmonicity, the long free paths of sound waves, any electrons' heat and a film's interfaces are left out.", "known_error": "It usually reads low, and it failed its check on changes. For about 35 chalcogenide glasses and films at room temperature, it gave a median of about 0.75 of the measured value, and 0.6 to 1.15 for eight in ten. Most bulk selenides read about 0.7, as did Ge₂Sb₂Te₅, the best-measured film, while one laboratory's films and two Te-rich glasses mostly read high. It followed the changes among bulk Ge–Ga–Se glasses, but among like tellurides it did worse than assuming none. Other temperatures are unchecked, and many such glasses soften or crystallise below 600 K.", "at_300_k_w_per_m_k": 0.152, "along_x_y_and_z_at_300_k_w_per_m_k": [0.15, 0.158, 0.149], "by_temperature_w_per_m_k": {"100 K": 0.144, "150 K": 0.149, "200 K": 0.151, "250 K": 0.152, "300 K": 0.152, "400 K": 0.153, "500 K": 0.153, "600 K": 0.153}}, "notes_on_the_results": {"remarks": ["3 of the 6 melts showed Bragg peaks at first, and ended amorphous only when cooled again, faster.", "1 of the 6 melts ended with crystallites or stacked layers, and is left out."]}, "run_times": ["r²SCAN+rVV10 relaxation, perturbation theory and Allen–Feldman sums in our DFT code (100 atoms): 3,393 s on 16 vCPUs (AMD EPYC)."]}